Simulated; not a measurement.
{"formula": "Na2Be4(B2O5)(BO3)2", "space_group": "P1", "property": "relaxed structure and ground state", "method": {"name": "vdW-DF-cx", "program": "VASP 6.6.1", "in_general": "The crystal is relaxed with density functional theory in VASP, a plane-wave PAW code, using vdW-DF-cx, a nonlocal van der Waals functional, with spin. DFT starts from a learned potential's guess (PET-MAD or PET-OMat) where that lies near the starting structure, and from the starting structure too where the guess goes far. A few collinear magnetic orders are tried wherever a moment survives, and the relaxation keeps the starting symmetry unless such an order lowers it. All this is at 0 K, for perfectly ordered crystals, without zero-point energy, spin–orbit coupling or a Hubbard U. VASP gives the energies, forces and stresses, and our own optimiser moves the atoms and the cell, with the stress corrected for the finite cutoff."}, "values": {"volume_Å3_per_atom": 9.71, "density_g_per_cm3": 2.45, "formation_energy_eV_per_atom": -2.575, "band_gap_eV": 5.05, "least_direct_gap_eV": 5.05, "magnetic_order": "none"}, "structure": {"cell": {"a": 8.899, "b": 12.759, "c": 15.336, "alpha": 89.98, "beta": 89.99, "gamma": 69.49}, "sites": [["Na", "1a", 0, 0, 0], ["Na", "1a", 0.0126, 0.4992, 0.6642], ["Na", "1a", 0.021, 0.4384, 0.203], ["Na", "1a", 0.0268, 0.9567, 0.5312], ["Na", "1a", 0.1119, 0.5481, 0.8993], ["Na", "1a", 0.1217, 0.9869, 0.7618], ["Na", "1a", 0.1271, 0.4705, 0.4353], ["Na", "1a", 0.1817, 0.9133, 0.2973], ["Na", "1a", 0.4728, 0.0346, 0.7958], ["Na", "1a", 0.5241, 0.4882, 0.9355], ["Na", "1a", 0.5253, 0.9703, 0.2614], ["Na", "1a", 0.5264, 0.4187, 0.4012], ["Na", "1a", 0.6209, 0.0036, 0.0367], ["Na", "1a", 0.6274, 0.5159, 0.6991], ["Na", "1a", 0.6449, 0.966, 0.508], ["Na", "1a", 0.6508, 0.4456, 0.1604], ["Be", "1a", 0.0317, 0.7985, 0.885], ["Be", "1a", 0.0338, 0.2679, 0.0592], ["Be", "1a", 0.0428, 0.2766, 0.5498], ["Be", "1a", 0.0615, 0.7429, 0.3911], ["Be", "1a", 0.0965, 0.1919, 0.8879], ["Be", "1a", 0.1011, 0.6924, 0.0534], ["Be", "1a", 0.1056, 0.1545, 0.3953], ["Be", "1a", 0.1108, 0.6621, 0.5603], ["Be", "1a", 0.2867, 0.3032, 0.8041], ["Be", "1a", 0.2994, 0.7812, 0.6348], ["Be", "1a", 0.3073, 0.2584, 0.3069], ["Be", "1a", 0.3127, 0.775, 0.1442], ["Be", "1a", 0.3301, 0.1854, 0.6438], ["Be", "1a", 0.332, 0.7046, 0.807], ["Be", "1a", 0.3323, 0.1822, 0.1353], ["Be", "1a", 0.3578, 0.6545, 0.3004], ["Be", "1a", 0.5313, 0.2852, 0.0607], ["Be", "1a", 0.5377, 0.7944, 0.8959], ["Be", "1a", 0.5447, 0.2564, 0.5537], ["Be", "1a", 0.5488, 0.7594, 0.3882], ["Be", "1a", 0.5881, 0.196, 0.8936], ["Be", "1a", 0.6047, 0.6736, 0.0501], ["Be", "1a", 0.6093, 0.6815, 0.5592], ["Be", "1a", 0.6169, 0.1497, 0.3858], ["Be", "1a", 0.7897, 0.2968, 0.8096], ["Be", "1a", 0.8052, 0.7667, 0.1459], ["Be", "1a", 0.8063, 0.7894, 0.6364], ["Be", "1a", 0.8146, 0.256, 0.3047], ["Be", "1a", 0.8263, 0.7015, 0.8035], ["Be", "1a", 0.8327, 0.1697, 0.137], ["Be", "1a", 0.8345, 0.193, 0.6458], ["Be", "1a", 0.8531, 0.6579, 0.3111], ["B", "1a", 0.0596, 0.243, 0.7223], ["B", "1a", 0.0703, 0.729, 0.7229], ["B", "1a", 0.0771, 0.1983, 0.2238], ["B", "1a", 0.0814, 0.712, 0.2227], ["B", "1a", 0.3004, 0.2518, 0.9727], ["B", "1a", 0.3036, 0.4879, 0.09], ["B", "1a", 0.3094, 0.7516, 0.9745], ["B", "1a", 0.3154, 0.9906, 0.9382], ["B", "1a", 0.3178, 0.4629, 0.2574], ["B", "1a", 0.3203, 0.9762, 0.1074], ["B", "1a", 0.3285, 0.9822, 0.6064], ["B", "1a", 0.3297, 0.2069, 0.4726], ["B", "1a", 0.3327, 0.7091, 0.4732], ["B", "1a", 0.3385, 0.9613, 0.4378], ["B", "1a", 0.3432, 0.4933, 0.761], ["B", "1a", 0.3497, 0.4616, 0.5911], ["B", "1a", 0.5623, 0.7517, 0.7228], ["B", "1a", 0.5642, 0.2348, 0.7247], ["B", "1a", 0.5723, 0.2106, 0.2223], ["B", "1a", 0.5883, 0.6969, 0.2215], ["B", "1a", 0.7978, -0.002, 0.8479], ["B", "1a", 0.8069, 0.2415, 0.9739], ["B", "1a", 0.8144, 0.7444, 0.9737], ["B", "1a", 0.8165, 0.4761, 0.5161], ["B", "1a", 0.8174, 0.2229, 0.4728], ["B", "1a", 0.8187, 0.9911, 0.6805], ["B", "1a", 0.8205, 0.4586, 0.3509], ["B", "1a", 0.8244, 0.7239, 0.4723], ["B", "1a", 0.8329, 0.9668, 0.1809], ["B", "1a", 0.8382, 0.4934, 0.8465], ["B", "1a", 0.8419, 0.4738, 0.0145], ["B", "1a", 0.8656, 0.9508, 0.3494], ["O", "1a", 0.0027, 0.7159, 0.145], ["O", "1a", 0.0105, 0.1798, 0.3008], ["O", "1a", 0.0142, 0.6936, 0.3], ["O", "1a", 0.1849, 0.0236, 0.4153], ["O", "1a", 0.2016, 0.5317, 0.5662], ["O", "1a", 0.205, 0.2594, 0.7215], ["O", "1a", 0.2074, 0.5642, 0.0334], ["O", "1a", 0.2111, 0.7511, 0.7217], ["O", "1a", 0.2133, 0.0631, 0.8804], ["O", "1a", 0.2146, 0.2263, 0.2228], ["O", "1a", 0.2165, 0.2682, 0.8954], ["O", "1a", 0.2264, 0.2435, 0.05], ["O", "1a", 0.2275, 0.7285, 0.2253], ["O", "1a", 0.2278, 0.7626, 0.8959], ["O", "1a", 0.2279, 0.7616, 0.0522], ["O", "1a", 0.2418, 0.728, 0.5488], ["O", "1a", 0.243, 0.2278, 0.5491], ["O", "1a", 0.2446, 0.4797, 0.1747], ["O", "1a", 0.2464, 0.2141, 0.3951], ["O", "1a", 0.2478, 0.9133, 0.63], ["O", "1a", 0.2554, 0.4339, 0.7942], ["O", "1a", 0.2579, 0.9807, 0.0221], ["O", "1a", 0.2612, 0.6964, 0.3957], ["O", "1a", 0.2878, 0.3885, 0.3134], ["O", "1a", 0.304, 0.9001, 0.1651], ["O", "1a", 0.3527, 0.0572, 0.6626], ["O", "1a", 0.3818, 0.5707, 0.81], ["O", "1a", 0.3946, 0.0498, 0.1299], ["O", "1a", 0.3946, 0.9725, 0.5217], ["O", "1a", 0.4062, 0.4713, 0.6759], ["O", "1a", 0.4107, 0.5235, 0.2818], ["O", "1a", 0.4429, 0.8907, 0.3798], ["O", "1a", 0.4462, 0.3846, 0.5353], ["O", "1a", 0.4544, 0.4175, 0.0673], ["O", "1a", 0.4615, 0.2388, 0.9745], ["O", "1a", 0.4677, 0.9257, 0.9149], ["O", "1a", 0.4729, 0.7274, 0.9717], ["O", "1a", 0.4809, 0.7556, 0.8002], ["O", "1a", 0.4855, 0.2299, 0.8023], ["O", "1a", 0.4887, 0.7062, 0.4743], ["O", "1a", 0.4887, 0.222, 0.1455], ["O", "1a", 0.4948, 0.1824, 0.4733], ["O", "1a", 0.4983, 0.2139, 0.6479], ["O", "1a", 0.4983, 0.7246, 0.6473], ["O", "1a", 0.5052, 0.1869, 0.2976], ["O", "1a", 0.509, 0.6954, 0.1444], ["O", "1a", 0.513, 0.6957, 0.3001], ["O", "1a", 0.6903, 0.5431, 0.0347], ["O", "1a", 0.6931, 0.0653, 0.9069], ["O", "1a", 0.7046, 0.2581, 0.7243], ["O", "1a", 0.7076, 0.768, 0.7219], ["O", "1a", 0.7198, 0.2236, 0.2228], ["O", "1a", 0.7175, 0.2622, 0.8986], ["O", "1a", 0.7214, 0.0197, 0.3813], ["O", "1a", 0.7257, 0.5547, 0.5729], ["O", "1a", 0.7305, 0.2439, 0.0526], ["O", "1a", 0.7331, 0.755, 0.5473], ["O", "1a", 0.7351, 0.2272, 0.3948], ["O", "1a", 0.7348, 0.7496, 0.8958], ["O", "1a", 0.7395, 0.2248, 0.5505], ["O", "1a", 0.7382, 0.7396, 0.0509], ["O", "1a", 0.7426, 0.6986, 0.2217], ["O", "1a", 0.7419, 0, 0.762], ["O", "1a", 0.7455, 0.7293, 0.3942], ["O", "1a", 0.7459, 0.8992, 0.1636], ["O", "1a", 0.7517, 0.4633, 0.4342], ["O", "1a", 0.7561, 0.4275, 0.8184], ["O", "1a", 0.7981, 0.3851, 0.2915], ["O", "1a", 0.8106, 0.9124, 0.6227], ["O", "1a", 0.8453, 0.0427, 0.1208], ["O", "1a", 0.864, 0.5701, 0.7916], ["O", "1a", 0.8998, 0.061, 0.6604], ["O", "1a", 0.9049, 0.482, 0.9311], ["O", "1a", 0.9054, 0.5263, 0.3302], ["O", "1a", 0.9092, 0.9597, 0.2619], ["O", "1a", 0.9302, 0.3968, 0.0734], ["O", "1a", 0.9504, 0.93, 0.87], ["O", "1a", 0.9698, 0.4088, 0.5366], ["O", "1a", 0.9697, 0.7456, 0.9726], ["O", "1a", 0.9713, 0.2162, 0.9726], ["O", "1a", 0.9758, 0.2134, 0.4726], ["O", "1a", 0.9787, 0.8757, 0.4006], ["O", "1a", 0.9827, 0.2418, 0.6448], ["O", "1a", 0.9879, 0.2287, 0.7994], ["O", "1a", 0.9904, 0.6884, 0.4738], ["O", "1a", 0.9953, 0.7286, 0.8017], ["O", "1a", 1.0005, 0.7067, 0.6481], ["O", "1a", 1.0023, 0.1958, 0.1452]], "relaxed_in": "vdW-DF-cx", "starting_structure": "a measured one from the Crystallography Open Database", "before_relaxation": {"space_group": "P1", "cell": {"a": 8.844, "b": 12.735, "c": 15.25, "alpha": 89.93, "beta": 89.99, "gamma": 69.72}, "sites": [["Na", "1a", 0, 0, 0], ["Na", "1a", 0.0025, 0.5098, 0.6592], ["Na", "1a", 0.0174, 0.4469, 0.1992], ["Na", "1a", 0.0224, 0.9625, 0.5289], ["Na", "1a", 0.1113, 0.5504, 0.8976], ["Na", "1a", 0.1203, 0.9934, 0.7582], ["Na", "1a", 0.124, 0.4772, 0.4324], ["Na", "1a", 0.1764, 0.9208, 0.2933], ["Na", "1a", 0.472, 0.0388, 0.7917], ["Na", "1a", 0.5167, 0.4963, 0.934], ["Na", "1a", 0.5195, 0.9737, 0.256], ["Na", "1a", 0.5231, 0.4264, 0.3996], ["Na", "1a", 0.6191, 0.0129, 0.0351], ["Na", "1a", 0.6266, 0.5157, 0.694], ["Na", "1a", 0.6404, 0.9753, 0.5073], ["Na", "1a", 0.6527, 0.4481, 0.1559], ["Be", "1a", 0.0294, 0.8028, 0.8827], ["Be", "1a", 0.0321, 0.2748, 0.0568], ["Be", "1a", 0.0405, 0.2827, 0.5473], ["Be", "1a", 0.0571, 0.751, 0.3886], ["Be", "1a", 0.0942, 0.1981, 0.8851], ["Be", "1a", 0.1, 0.6957, 0.051], ["Be", "1a", 0.1042, 0.1602, 0.3929], ["Be", "1a", 0.1083, 0.6684, 0.5578], ["Be", "1a", 0.2859, 0.3081, 0.802], ["Be", "1a", 0.2971, 0.7875, 0.6321], ["Be", "1a", 0.3056, 0.2641, 0.3047], ["Be", "1a", 0.3092, 0.7814, 0.1414], ["Be", "1a", 0.3294, 0.1906, 0.6412], ["Be", "1a", 0.3289, 0.7095, 0.8042], ["Be", "1a", 0.3299, 0.1873, 0.1324], ["Be", "1a", 0.3536, 0.662, 0.2982], ["Be", "1a", 0.5298, 0.2902, 0.0581], ["Be", "1a", 0.5354, 0.7984, 0.8928], ["Be", "1a", 0.5425, 0.2648, 0.5514], ["Be", "1a", 0.5459, 0.7662, 0.3854], ["Be", "1a", 0.5873, 0.201, 0.8906], ["Be", "1a", 0.6022, 0.6788, 0.0479], ["Be", "1a", 0.6065, 0.6871, 0.557], ["Be", "1a", 0.6148, 0.1574, 0.3841], ["Be", "1a", 0.7879, 0.3041, 0.8077], ["Be", "1a", 0.8017, 0.7743, 0.1429], ["Be", "1a", 0.8032, 0.7953, 0.6339], ["Be", "1a", 0.8116, 0.2641, 0.302], ["Be", "1a", 0.8241, 0.706, 0.8007], ["Be", "1a", 0.8313, 0.1758, 0.1346], ["Be", "1a", 0.8325, 0.1986, 0.643], ["Be", "1a", 0.8495, 0.6652, 0.3087], ["B", "1a", 0.0581, 0.2491, 0.7201], ["B", "1a", 0.0668, 0.736, 0.7201], ["B", "1a", 0.0751, 0.2052, 0.2217], ["B", "1a", 0.0776, 0.719, 0.2201], ["B", "1a", 0.2983, 0.2576, 0.9704], ["B", "1a", 0.3018, 0.4925, 0.0885], ["B", "1a", 0.3069, 0.7564, 0.9718], ["B", "1a", 0.3118, 0.9954, 0.9335], ["B", "1a", 0.3141, 0.4692, 0.2566], ["B", "1a", 0.3169, 0.982, 0.1032], ["B", "1a", 0.3259, 0.9886, 0.6025], ["B", "1a", 0.3265, 0.2142, 0.4708], ["B", "1a", 0.3291, 0.7163, 0.4704], ["B", "1a", 0.3363, 0.9676, 0.4331], ["B", "1a", 0.3386, 0.4991, 0.7599], ["B", "1a", 0.3451, 0.4696, 0.5889], ["B", "1a", 0.56, 0.7553, 0.7199], ["B", "1a", 0.5625, 0.241, 0.722], ["B", "1a", 0.5708, 0.2164, 0.22], ["B", "1a", 0.585, 0.7037, 0.2192], ["B", "1a", 0.7959, 0.003, 0.8471], ["B", "1a", 0.8056, 0.2468, 0.9714], ["B", "1a", 0.8122, 0.749, 0.9709], ["B", "1a", 0.8126, 0.482, 0.5125], ["B", "1a", 0.8151, 0.2298, 0.4704], ["B", "1a", 0.8161, 0.9964, 0.678], ["B", "1a", 0.8167, 0.4661, 0.3471], ["B", "1a", 0.8209, 0.7303, 0.4698], ["B", "1a", 0.83, 0.973, 0.179], ["B", "1a", 0.8353, 0.499, 0.8435], ["B", "1a", 0.8389, 0.4804, 0.0116], ["B", "1a", 0.8614, 0.9582, 0.3486], ["O", "1a", 0, 0.7215, 0.1423], ["O", "1a", 0.0072, 0.1879, 0.2985], ["O", "1a", 0.0105, 0.701, 0.2976], ["O", "1a", 0.1843, 0.0297, 0.4107], ["O", "1a", 0.1979, 0.5389, 0.5634], ["O", "1a", 0.2043, 0.2634, 0.7195], ["O", "1a", 0.2068, 0.5687, 0.0318], ["O", "1a", 0.2081, 0.7584, 0.719], ["O", "1a", 0.2094, 0.0693, 0.8768], ["O", "1a", 0.2144, 0.2308, 0.2205], ["O", "1a", 0.2153, 0.273, 0.893], ["O", "1a", 0.2244, 0.2505, 0.0481], ["O", "1a", 0.2242, 0.735, 0.2226], ["O", "1a", 0.2254, 0.768, 0.8933], ["O", "1a", 0.2256, 0.7662, 0.0497], ["O", "1a", 0.2391, 0.735, 0.5465], ["O", "1a", 0.2398, 0.2351, 0.5467], ["O", "1a", 0.2416, 0.4859, 0.1728], ["O", "1a", 0.2447, 0.2201, 0.3927], ["O", "1a", 0.2468, 0.9201, 0.6258], ["O", "1a", 0.2545, 0.4376, 0.7924], ["O", "1a", 0.2555, 0.9848, 0.0178], ["O", "1a", 0.2571, 0.7049, 0.3931], ["O", "1a", 0.285, 0.3937, 0.311], ["O", "1a", 0.2996, 0.9064, 0.1613], ["O", "1a", 0.3532, 0.0625, 0.658], ["O", "1a", 0.3751, 0.5769, 0.8082], ["O", "1a", 0.3909, 0.0552, 0.1254], ["O", "1a", 0.3922, 0.9803, 0.5174], ["O", "1a", 0.4007, 0.4792, 0.6742], ["O", "1a", 0.4037, 0.5311, 0.2819], ["O", "1a", 0.4402, 0.8964, 0.3763], ["O", "1a", 0.4438, 0.3934, 0.5339], ["O", "1a", 0.452, 0.4222, 0.0659], ["O", "1a", 0.46, 0.2443, 0.972], ["O", "1a", 0.4625, 0.9301, 0.9092], ["O", "1a", 0.4704, 0.7326, 0.9692], ["O", "1a", 0.4804, 0.7574, 0.7976], ["O", "1a", 0.4844, 0.235, 0.7996], ["O", "1a", 0.4855, 0.713, 0.4713], ["O", "1a", 0.4882, 0.2256, 0.1429], ["O", "1a", 0.4914, 0.1917, 0.4707], ["O", "1a", 0.4961, 0.2211, 0.645], ["O", "1a", 0.4957, 0.7302, 0.6441], ["O", "1a", 0.5042, 0.1928, 0.2956], ["O", "1a", 0.5056, 0.7025, 0.1416], ["O", "1a", 0.51, 0.7018, 0.2974], ["O", "1a", 0.6881, 0.5491, 0.0326], ["O", "1a", 0.69, 0.071, 0.9044], ["O", "1a", 0.7025, 0.2645, 0.7218], ["O", "1a", 0.7059, 0.7716, 0.7191], ["O", "1a", 0.7174, 0.2304, 0.22], ["O", "1a", 0.7169, 0.267, 0.8955], ["O", "1a", 0.72, 0.0286, 0.382], ["O", "1a", 0.722, 0.5607, 0.5693], ["O", "1a", 0.7288, 0.2491, 0.05], ["O", "1a", 0.7309, 0.7604, 0.5451], ["O", "1a", 0.7321, 0.2351, 0.3921], ["O", "1a", 0.7324, 0.755, 0.8931], ["O", "1a", 0.7364, 0.2334, 0.5482], ["O", "1a", 0.7355, 0.7455, 0.0484], ["O", "1a", 0.7384, 0.7074, 0.2192], ["O", "1a", 0.7413, 0.0055, 0.7604], ["O", "1a", 0.7425, 0.7351, 0.3914], ["O", "1a", 0.745, 0.9058, 0.1601], ["O", "1a", 0.7489, 0.4701, 0.4306], ["O", "1a", 0.753, 0.4337, 0.8154], ["O", "1a", 0.7941, 0.3926, 0.2882], ["O", "1a", 0.806, 0.9188, 0.6212], ["O", "1a", 0.8453, 0.0487, 0.1197], ["O", "1a", 0.8631, 0.5754, 0.7892], ["O", "1a", 0.8957, 0.0671, 0.6572], ["O", "1a", 0.9011, 0.4884, 0.9285], ["O", "1a", 0.9014, 0.5335, 0.3259], ["O", "1a", 0.903, 0.9671, 0.2608], ["O", "1a", 0.9279, 0.4038, 0.0701], ["O", "1a", 0.9465, 0.9344, 0.8699], ["O", "1a", 0.9655, 0.4145, 0.534], ["O", "1a", 0.9684, 0.7486, 0.9699], ["O", "1a", 0.9691, 0.2234, 0.9701], ["O", "1a", 0.9747, 0.2181, 0.4702], ["O", "1a", 0.9746, 0.883, 0.3982], ["O", "1a", 0.9812, 0.247, 0.6426], ["O", "1a", 0.9853, 0.236, 0.7972], ["O", "1a", 0.9874, 0.6957, 0.471], ["O", "1a", 0.9923, 0.7348, 0.799], ["O", "1a", 0.9978, 0.714, 0.645], ["O", "1a", 0.9995, 0.2037, 0.1427]]}}, "measured": ["The calculation began from the structure of COD 4121298 (Journal of the American Chemical Society, 2013, doi:10.1021/ja410543w)."], "notes_on_the_results": {"notes": ["Relaxed Na₂Be₄(B₂O₅)(BO₃)₂: space group P1, 168 atoms in the primitive cell, 9.71 Å³ per atom, 2.45 g/cm³", "Neighbours: Na1 has 7 O (3 at 2.25 to 2.29 and 4 at 2.71 to 3.11 Å) and 2 Be at 3.01 and 3.05 Å [3 more O at 3.29 to 3.38 Å]. Na2 has 7 O at 2.36 to 3.06 Å and 1 Be at 2.98 Å [2 more O at 3.40 Å]. Na3 has 6 O (3 at 2.27 to 2.31 and 3 at 2.67 to 2.80 Å) [1 more O at 3.28 Å]. Na4 and Na13 have 6 O at 2.31 to 2.99 Å [more O from 3.10 Å]. Na5 has 7 O (3 at 2.25 to 2.33 and 4 at 2.64 to 2.87 Å) [1 more O at 3.25 Å]. Na6 has 7 O (4 at 2.34 to 2.53 and 3 at 2.90 to 2.95 Å) [2 more O at 3.32 to 3.38 Å]. Na7 has 7 O (5 at 2.33 to 2.68 and 2 at 3.07 to 3.13 Å) and 1 Be at 3.07 Å [3 more O at 3.37 to 3.39 Å]. Na8 has 6 O at 2.28 to 2.57 Å [1 more O at 3.01 Å]. Na9 and Na12 have 6 O at 2.27 to 2.85 Å [more O from 3.23 Å]. Na10 has 7 O at 2.34 to 3.04 Å [1 more O at 3.36 Å]. Na11 has 6 O (3 at 2.32 to 2.38 and 3 at 2.76 to 2.85 Å) [2 more O at 3.37 to 3.38 Å]. Na14 has 7 O (3 at 2.24 to 2.26 and 4 at 2.63 to 3.14 Å) and 2 Be at 2.98 and 3.15 Å [1 more O at 3.27 Å]. Na15 has 5 O (3 at 2.21 to 2.24 and 2 at 2.60 to 2.67 Å) [1 more O at 3.04 Å]. Na16 has 8 O (3 at 2.38 to 2.39 and 5 at 2.70 to 3.00 Å) [1 more O at 3.49 Å]. Be1 to Be32 have 4 O at 1.58 to 1.70 Å [BeO₄ tetrahedron, angles 104 to 118°]. B1 to B32 have 3 O at 1.36 to 1.42 Å. O1 to O3, O11, O12, O14, O17, O23, O38, O40, O41, O43, O47, O51, O59 to O62, O64, O81, O83 and O88 have 1 B at 1.37 to 1.39 Å and 2 Be at 1.63 to 1.69 Å. O4, O21, O25, O31, O36, O54, O55, O67, O69, O70 and O76 have 1 B at 1.36 to 1.37 Å, 1 Be at 1.59 to 1.60 Å and 2 Na (1 at 2.24 to 2.31 and 1 at 2.57 to 2.85 Å). O5, O9, O20, O28, O32, O34, O48, O65, O72, O74, O77, O78 and O82 have 1 B at 1.36 to 1.37 Å, 1 Be at 1.58 to 1.61 Å and 2 Na at 2.29 to 2.57 Å. O6, O8, O15, O16, O19, O35, O37, O46, O50, O52, O53, O56 and O84 have 1 B at 1.37 to 1.39 Å, 2 Be at 1.63 to 1.68 Å and 1 Na at 2.85 to 3.14 Å. O7, O26 and O33 have 1 B at 1.36 Å, 1 Be at 1.59 to 1.61 Å and 2 Na (1 at 2.26 to 2.28 and 1 at 2.94 to 3.07 Å). O10, O13, O39, O42, O44, O45, O57, O58, O79, O80 and O85 to O87 have 1 B at 1.38 to 1.39 Å, 2 Be at 1.64 to 1.70 Å and 1 Na at 2.50 to 2.76 Å. O18, O22, O29, O30, O63, O66, O73 and O75 have 2 B at 1.40 to 1.42 Å (128 to 138° apart) and 1 Na at 2.21 to 2.35 Å. O24, O27, O49, O68 and O71 have 1 B at 1.37 to 1.38 Å, 1 Be at 1.60 to 1.61 Å and 3 Na (1 at 2.31 to 2.38 and 2 at 2.65 to 2.93 Å). The shortest Be–Be distance is 2.74 Å, Na–B 2.75 Å, Na–Be 2.92 Å and Na–Na 3.33 Å.", "DFT ends in this structure both from the starting structure and from a learned potential's guess.", "Formation energy: −2.575 eV per atom, from bcc Na (space group Im-3m), hcp Be (space group P6_3/mmc), α-rhombohedral B (space group R-3m) and O₂ molecules.", "Magnetism: no moments survive from a start with parallel spins.", "Band gap (vdW-DF-cx): 5.05 eV, direct, at Γ."]}, "run_times": {"this_calculation": ["The learned potential PET-MAD, first guess at the structure, which DFT may not use (168 atoms): 5.6 min on 4 vCPUs (AMD EPYC).", "VASP, vdW-DF-cx single point, 3 runs (168 atoms): from 34 min (4 k-points, spin-polarised, light settings) to 47 min (12 k-points) on 32 vCPUs (AMD EPYC), summing to 2.1 h.", "The learned potential PET-OMat, finite-difference Hessian to precondition DFT's relaxation, 2 runs (168 atoms): 4.9 to 7.0 min each on 4 vCPUs.", "VASP, vdW-DF-cx relaxation, 2 runs (168 atoms, 4 k-points): 2.1 h (6 steps) and 3.8 h (8 steps) on 32 vCPUs.", "VASP, vdW-DF-cx single point with band energies (168 atoms, 8 k-points, bands at 59 k-points): 5.4 h on 32 vCPUs (AMD EPYC).", "Together these used 430 vCPU-hours."]}}